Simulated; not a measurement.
{"formula": "Ce2HSe2F", "space_group": "P-6m2", "property": "magnetic ground state among collinear orders", "method": {"name": "r²SCAN", "program": "dft", "known_error": "On compounds of Ce, Yb and the actinides in our tests, it told rightly whether a magnet has a net moment or is an antiferromagnet in 29 of 41, and gave moments to 30 of 43 that have no magnetic order. Its competing phases and elements may have used any of our builds. Put on one zero, their energies agreed within 0.13 meV per atom in nine of ten, but about one magnetic run in fifty ended in another state."}, "notes": ["The moments are spins alone, and a site's is that within a sphere whose radius is about 0.4 of its atom's shortest bond.", "A label such as Ce1 counts that element's sites, in the structure's order.", "r²SCAN leaves the 4f electron of trivalent Ce at the Fermi level, which can make an insulator a metal. A partly filled 4f shell has several states in r²SCAN, and a calculation can end in one that is up to 0.1 eV per atom above the lowest.", "Beside the open 4f shell of trivalent Ce, Eu or Yb, the gap in r²SCAN usually opens at the 4f levels, and was 4 to 8 times too narrow in our tests on five oxides.", "The moment on Ce is the spin alone, without the orbital moment, which opposes the spin and is usually larger."], "caution": "Some of these results are doubtful; see the notes after them.", "values": {"magnetic_order": "ferromagnetic", "kind_of_order_is_decided_in_this_method": false, "net_moment_μB_per_formula_unit": 2.0, "magnetisation_T": 0.2, "site_moments_μB": {"Ce1": 0.95, "Ce2": 0.93}, "list_of_orders_from_another_structure_or_filling": [{"order": "spins opposed in 2/3 of the Ce1–Ce1 pairs at 4.13 Å, 2/3 of the Ce2–Ce2 pairs at 4.13 Å, 2/3 of the Ce1–Ce2 pairs at 4.69 Å and 1/3 at 6.25 Å", "energy_meV_per_magnetic_atom": -185}, {"order": "parallel spins with another filling of the orbitals", "energy_meV_per_magnetic_atom": -176}, {"order": "spins opposed in 2/3 of the Ce1–Ce1 pairs at 4.13 Å, 2/3 of the Ce2–Ce2 pairs at 4.13 Å, 1/3 of the Ce1–Ce2 pairs at 4.69 Å and all at 6.25 Å", "energy_meV_per_magnetic_atom": -174}, {"order": "parallel spins", "energy_meV_per_magnetic_atom": 0}]}, "structure": {"cell": {"a": 4.132, "c": 8.084}, "sites": [["Ce", "1a", 0, 0, 0], ["Ce", "1d", "1/3", "2/3", 0.5], ["H", "1b", 0, 0, 0.5], ["Se", "2i", "2/3", "1/3", 0.2555], ["F", "1c", "1/3", "2/3", 0]], "relaxed_in": "r²SCAN", "starting_structure": "a calculated one from the Open Quantum Materials Database"}, "ground_state": {"method": "r²SCAN", "program": "dft", "energy_above_hull_meV_per_atom": 6}, "notes_on_the_results": {"notes": ["Opposed spins lay about as low or lower in the rougher runs, and that order may not have been relaxed in the structure by which parallel spins then gained, so the kind of order isn't decided.", "By their coarse meshes of k-points, the list's energies can be several meV off.", "The runs in the list of orders had another structure, spin state or filling of the orbitals than the ground state, so their energies don't measure the coupling of its spins.", "The pairs that Se bridges at over 140° are Ce–Se–Ce at 6.25 Å (179°).", "This is the lowest state found from ten collinear starts. The list's distances and energies, per Ce, are from rougher runs with fewer k-points, on the structure to which parallel spins first relaxed. With the full k-points, the best other state lies 1.7 meV per Ce higher. Relaxing the crystal in its magnetic order failed or led to another order, so its structure is not its own minimum. The list leaves out further states, from −173 up. In the list, the state at 0 is a metal.", "Parallel spins gain 196 meV per Ce by a distortion that changes the crystal's symmetry, to which an opposed order led, and the comparison allows for that. Much of that gain may come from another filling of the f orbitals, and not from the atoms' moves.", "A distortion to a lower symmetry shifts atoms by up to 0.03 Å, which is averaged out in the structure that is given. Before that averaging, Ce1 has 3 F (2 at 2.37 and 1 at 2.41 Å)."]}}